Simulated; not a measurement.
{"formula": "PbSn(PO4)2", "space_group": "P2_1/c", "property": "spin–orbit splittings at the band edges", "method": {"name": "r²SCAN with spin–orbit coupling", "program": "dft", "known_error": "In our tests on 11 semiconductors with no atom heavier than tellurium, r²SCAN's split-off energies were typically 5% under the measured ones (in Carrier and Wei, arXiv:cond-mat/0403409), while its gaps are usually too narrow, and its spin splittings have had only one test against measurement (Sakano et al., arXiv:1205.3005)."}, "notes": ["The bands, and so the gap, were made self-consistent with spin–orbit coupling, with no atom moved.", "The crystal has an inversion, which with time reversal keeps every level twofold, so no band's spins are split.", "Coordinates of k are in the reciprocal axes of the conventional cell.", "The remaining notes are on the crystal's structure and ground state.", "The gap in r²SCAN is typically 20 to 30% too narrow, by our tests.", "With spin–orbit coupling a gap in r²SCAN is usually too narrow, so it needn't be nearer the real one than the gap without."], "caution": "The crystal's structure or ground state is in some doubt; see the notes after the results.", "values": {"r²SCAN_gap_without_the_coupling_eV": 4.72, "r²SCAN_gap_with_the_coupling_eV": 4.47, "valence_top_at": "near k = (0.27, 0, −0.56)", "conduction_bottom_at": "zone-boundary point k = (0, 0.5, 0.5)", "valence_spin_splitting_meV": 0, "valence_spin_splitting_coefficient_α_eV_Å": 0, "conduction_spin_splitting_meV": 0, "conduction_spin_splitting_coefficient_α_eV_Å": 0}, "structure": {"cell": {"a": 4.856, "b": 14.801, "c": 9.897, "beta": 116.52}, "sites": [["Pb", "4e", 0.1218, 0.0988, 0.4081], ["Sn", "4e", 0.1857, 0.1418, 0.9506], ["P", "4e", 0.1744, 0.7367, 0.8894], ["P", "4e", 0.4485, 0.5239, 0.7038], ["O", "4e", 0.021, 0.6787, 0.4173], ["O", "4e", 0.0681, 0.7336, 0.716], ["O", "4e", 0.1044, 0.5388, 0.662], ["O", "4e", 0.1081, 0.6502, 0.949], ["O", "4e", 0.3695, 0.0046, 0.627], ["O", "4e", 0.4316, 0.1091, 0.8387], ["O", "4e", 0.4698, 0.2486, 0.5365], ["O", "4e", 0.4798, 0.0617, 0.1227]], "relaxed_in": "r²SCAN", "starting_structure": "a calculated one from the Materials Project"}, "ground_state": {"method": "r²SCAN", "program": "dft", "energy_above_hull_meV_per_atom": 0, "magnetic_order": "none"}, "notes_on_the_results": {"notes": ["Without the coupling, neither edge is a threefold level that lies clear of the other bands, so no split-off energy is given.", "The remaining notes are on the crystal's structure and ground state.", "The ground state's band edges weren't searched for again with spin–orbit coupling, so its gap with that may be too wide."]}, "run_times": {"this_property": ["r²SCAN+SOC single point with band energies (48 atoms, 16 k-points, with a search for the band edges over many further k-points): 58 s on 16 vCPUs (AMD EPYC)."]}}